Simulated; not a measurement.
{"what": "The least recoil energy that knocks RuO off a surface, as in sputtering and in the ion step of plasma atomic layer etching", "surface": "bare Ru(10-10), then modified (added O: 16 in the cell, or 17.4 per nm²)", "kick": "It's given to the group RuO, led by its Ru, with ligands that it shared with its neighbours, along the outward normal. All its atoms get the same velocity, whereas a real collision usually hits one. Of a recoil of the Ru alone, only 86% would be the motion of the group as a whole, so its threshold could be quite different.", "series": "Other records change the material, its ending, the modifier, its coverage, the kicked atoms or the angle.", "method": "Born–Oppenheimer molecular dynamics in plane-wave PAW DFT, with r²SCAN in VASP, a cutoff of 400 eV and no dipole correction. It has a shifted 2×2 mesh, Gaussian smearing of 0.2 eV, whose free energy it follows, and the PAW files O and Ru.", "search": "The kicked atoms are given one common velocity, and the rest start still, at 0 K. Velocity Verlet moves them on VASP's forces, with no thermostat and a time step that keeps each move under about 0.1 Å. As bonds stretch, the electrons are solved again from spin-polarised starts, and a lower state is taken. A trial near the threshold then goes back to about where that state became the lower. The energy that it still gains is added to the outward motion of the kicked atoms and their ligands. A trial ends once the leading atom has turned back, or has come clear, with whatever it carries, by 2.5 Å more than the covalent radii's sum and at least 4 Å, or by 0.8 Å less once it's over the whole slab and pulled by under 0.2 eV/Å. One that does neither in 1.6 ps or 700 steps, or that nears the slab's next image, counts as not leaving. One that is clear counts as leaving if it has energy to spare. That is its kinetic energy along the normal, less the binding that remains and the numerical drift of the total energy, of which a hot molecule, or one with atoms that weren't kicked, is charged only its rise's share. The binding comes from the slab and the fragment calculated apart, each neutral and as it stands. Kicks are tried until one that takes it off and one that doesn't lie within 6%. That assumes that a stronger kick never does less, which can fail where the atom runs into others or can take them with it.", "limits": "This is one site and one direction, and counts only the first flight. What leaves is taken to be neutral, and the electrons stay in their lowest state that was found. Their total spin is free to change, which a real flight may be too quick for, and would then cost more. There are no vibrations, which would spread the threshold, and no spin–orbit coupling, which would lower it for a heavy open-shell atom. It isn't the ion energy at which sputtering begins, since an ion passes on only part of its energy, and that has to be turned outwards.", "check_against_measurements": "Three thresholds in r²SCAN were checked against electron-beam damage. A threshold's largest part is the energy to free an atom, which was checked by 24 elements' cohesive energies, without zero-point or spin–orbit terms. In r²SCAN those are a mean of 0.36 eV (6%) off, and the differences between elements 0.51 eV (25%), of which 94% have the right sign. The three thresholds meet the marks that were set beforehand, but those differences miss theirs, of 20%, so a comparison between elemental solids is rough. Ru's own cohesive energy is 6.36 eV, 5.7% under the measured one (Kittel, 2005). Its bonds to other elements weren't checked.", "slab": "Ru₆₄O₁₆, over 92 Å². The slab was cut from the bulk crystal, with 8 atomic layers. The lowest 2 are held at the bulk's places. The modified layer is the lowest, in r²SCAN+rVV10 in our DFT code, of those that learned potentials proposed after 23,085 trial structures. A plasma leaves a layer that is less ordered, and often thicker. Its lattice is r²SCAN+rVV10's, from our DFT code. Its free atoms were relaxed in r²SCAN in VASP, to a largest force of 0.04 eV/Å.", "threshold_in_r²SCAN": {"no_threshold": "The search was stopped unfinished, for want of computing time. A kick of 11.11 eV took the Ru off, as RuO₂. One of 8.433 eV didn't."}, "the_kicked_atoms": {"about": "In r²SCAN, before the kick. Bonds are judged by distance, up to 1.25 times the covalent radii's sum, but none is counted between a compound's cations, and only one for an H on a non-metal. Bader's charges scatter by about 0.1 e between like atoms.", "kicked_mass_Da": 117.1, "depth_of_the_Ru_under_the_highest_atom_Å": 0.47, "bonds_to_the_rest_Å": {"Ru–Ru": [2.44, 2.65, 2.65, 3.23, 3.23, 3.58, 3.58], "Ru–O": [1.86, 2.04, 2.04], "O–Ru": [1.83]}, "bonds_within_the_group_Å": {"Ru–O": [1.86]}, "Bader_charges_e": {"the_kicked_Ru": 1.23, "the_whole_group": 0.48, "mean_of_the_atoms_that_hold_it": {"O": -0.77, "Ru": 0.77}}}, "frozen_removal_energy": {"about": "The energy to take the kicked atoms far away with every atom frozen, theirs and the slab's, as single points on the r²SCAN structure. The slab and the free atoms are each neutral, and each the lowest that a few starting spins led to. The other methods start from r²SCAN's electronic states, and only rVV10 has long-range dispersion. Nothing relaxes, so it's more than a desorption energy.", "eV": {"r²SCAN": 9.31, "r²SCAN+rVV10": 9.75, "PBEsol": 10.54, "RPBE": 7.81}, "the_methods": "agree that it costs energy", "spread_eV": 2.73, "spread_%_of_r²SCAN's": 29.3, "moments_in_r²SCAN_μB": {"free RuO": 4, "the slab that is left": 0.56}, "note": "The slab that is left has 0.1 μB in PBEsol and 0.6 μB in RPBE."}, "trials_in_r²SCAN": [{"kick_eV": 8.433, "outcome": "the Ru turned back", "after_fs": 268, "steps_calculated": 93, "highest_rise_of_the_group's_centre_Å": 2.39, "gained_by_changes_of_spin_state_eV": 0.38, "drift_of_the_total_energy_%_of_the_kick": 4.0}, {"kick_eV": 11.11, "outcome": "RuO₂ leaves", "after_fs": 146, "steps_calculated": 58, "highest_rise_of_the_group's_centre_Å": 3.52, "kinetic_energy_along_the_normal_eV": 1.8, "binding_that_remains_eV": 0.07, "spare_eV": 1.7, "gained_by_changes_of_spin_state_eV": 0.39, "drift_of_the_total_energy_%_of_the_kick": 0.4}, {"kick_eV": 13.4, "outcome": "RuO₂ leaves", "after_fs": 153, "steps_calculated": 70, "highest_rise_of_the_group's_centre_Å": 4.42, "kinetic_energy_along_the_normal_eV": 3.17, "binding_that_remains_eV": 0.05, "spare_eV": 3.05, "gained_by_changes_of_spin_state_eV": 0.04, "drift_of_the_total_energy_%_of_the_kick": 0.7}], "tests_of_the_method": {"The frozen removal energy in r²SCAN on a shifted 3×4 mesh": {"eV": 9.3, "difference_eV": -0.01, "difference_%": -0.1}}, "structure": {"about": "In Å, with atoms counted from 0.", "cell": [[10.788, 0.0, 0.0], [0.0, 8.504, 0.0], [0.0, 0.0, 23.8]], "symbols": ["Ru", "Ru", "Ru", "Ru", "Ru", "Ru", "Ru", "Ru", "Ru", "Ru", "Ru", "Ru", "Ru", "Ru", "Ru", "Ru", "Ru", "Ru", "Ru", "Ru", "Ru", "Ru", "Ru", "Ru", "Ru", "Ru", "Ru", "Ru", "Ru", "Ru", "Ru", "Ru", "Ru", "Ru", "Ru", "Ru", "Ru", "Ru", "Ru", "Ru", "O", "Ru", "Ru", "Ru", "Ru", "Ru", "Ru", "Ru", "Ru", "Ru", "Ru", "Ru", "Ru", "Ru", "Ru", "Ru", "Ru", "Ru", "Ru", "Ru", "Ru", "Ru", "Ru", "Ru", "Ru", "O", "O", "O", "O", "O", "O", "O", "O", "O", "O", "O", "O", "O", "O", "O"], "positions": [[2.697, 1.063, 2.0], [2.697, 5.315, 2.0], [5.394, 1.063, 2.0], [5.394, 5.315, 2.0], [8.091, 1.063, 2.0], [8.091, 5.315, 2.0], [0.0, 1.063, 2.0], [0.0, 5.315, 2.0], [4.045, 3.189, 2.779], [4.045, 7.441, 2.779], [6.742, 3.189, 2.779], [6.742, 7.441, 2.779], [9.44, 3.189, 2.779], [9.44, 7.441, 2.779], [1.348, 3.189, 2.779], [1.348, 7.441, 2.779], [4.045, 1.059, 4.273], [4.044, 5.31, 4.29], [6.743, 1.059, 4.273], [6.744, 5.31, 4.29], [5.394, 3.199, 5.095], [5.394, 7.435, 5.07], [8.091, 3.196, 5.098], [8.091, 7.431, 5.068], [5.394, 1.055, 6.593], [5.394, 5.358, 6.658], [8.091, 1.041, 6.599], [8.091, 5.345, 6.683], [6.729, 3.148, 7.358], [6.735, 7.456, 7.434], [9.453, 3.148, 7.358], [9.447, 7.456, 7.434], [6.732, 1.106, 9.019], [6.795, 5.349, 9.064], [9.45, 1.106, 9.019], [9.386, 5.35, 9.064], [8.091, 5.56, 11.367], [8.091, 7.511, 9.9], [0.0, 3.909, 10.717], [0.0, 7.42, 9.913], [6.722, 3.225, 9.387], [9.439, 1.059, 4.273], [9.438, 5.31, 4.29], [12.137, 1.059, 4.273], [12.138, 5.31, 4.29], [10.788, 3.199, 5.095], [10.788, 7.435, 5.07], [13.485, 3.195, 5.098], [13.485, 7.431, 5.068], [10.788, 1.054, 6.593], [10.788, 5.358, 6.658], [13.485, 1.041, 6.599], [13.485, 5.345, 6.684], [12.123, 3.147, 7.358], [12.129, 7.456, 7.434], [14.847, 3.148, 7.358], [14.841, 7.456, 7.434], [12.126, 1.106, 9.019], [12.19, 5.35, 9.064], [14.844, 1.106, 9.019], [14.78, 5.35, 9.064], [13.485, 5.56, 11.366], [13.485, 7.511, 9.901], [5.394, 3.909, 10.717], [5.394, 7.42, 9.913], [9.46, 3.225, 9.387], [12.116, 3.225, 9.387], [0.0, 0.894, 10.467], [4.066, 3.225, 9.387], [9.393, -1.375, 11.352], [8.091, 9.428, 10.442], [12.183, 7.129, 11.352], [6.789, 7.129, 11.352], [16.182, 0.894, 10.467], [13.485, 0.924, 10.442], [14.787, 7.129, 11.352], [6.776, 4.33, 11.836], [14.8, 4.33, 11.836], [12.17, 4.33, 11.836], [-1.382, 4.33, 11.836]], "held_atoms": [0, 1, 2, 3, 4, 5, 6, 7, 8, 9, 10, 11, 12, 13, 14, 15], "kicked_atoms": [36, 76], "direction_of_the_kick": [0, 0, 1], "moves_of_over_0.2_Å_by_the_end_of_the_trial_at_11.11_eV": {"Ru 36": [-0.05, -0.65, 3.67], "Ru 37": [0.03, -0.27, 0.05], "Ru 38": [-0.2, 0.31, 0.11], "O 40": [0.08, 0.06, 0.21], "Ru 63": [0.06, 0.24, 0.08], "O 65": [-0.16, 0.14, 0.22], "O 66": [-0.13, 0.15, 0.25], "O 68": [0.02, 0.14, 0.24], "O 69": [0.15, -0.12, 0.08], "O 72": [-0.11, -0.29, -0.04], "O 76": [-0.23, 0.92, 2.56], "O 77": [0.1, 0.23, 0.16], "O 78": [-0.24, 0.38, 0.17], "O 79": [0.26, 0.67, 2.62]}}, "run_times": ["r²SCAN relaxation in VASP (80 atoms): 2,179 s on 32 vCPUs (Intel Xeon).", "single point in VASP (r²SCAN), 6 runs (77 to 80 atoms): 349 to 6,598 s each on 32 vCPUs (AMD EPYC, Intel Xeon).", "single points of a free atom or molecule in VASP, in several spin states (r²SCAN), 3 runs (2 to 3 atoms): 146 to 346 s each on 16 vCPUs (AMD EPYC, Intel Xeon).", "a leg of a r²SCAN trajectory in VASP, 20 runs (80 atoms): 2,005 to 11,166 s each on 32 vCPUs (AMD EPYC, Intel Xeon).", "single points in VASP (r²SCAN, r²SCAN+rVV10, PBEsol, RPBE), 2 runs (78 to 80 atoms): 666 to 1,815 s each on 32 vCPUs (Intel Xeon).", "single points of a free atom or molecule in VASP, in several spin states (r²SCAN, r²SCAN+rVV10, PBEsol, RPBE) (2 atoms): 231 s on 16 vCPUs (AMD EPYC).", "r²SCAN single point in VASP, with Bader's charges by critic2 (80 atoms): 239 s on 32 vCPUs (AMD EPYC)."]}